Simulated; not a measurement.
{"fragment": "HCOO", "formula": "CHO2", "covered_by": "hfac*, 3 in the cell, or 1.7 a nm²", "abbreviations": {"hfac": "hexafluoroacetylacetonate, C5HO2F6"}, "face": "Rh(211)", "about": "Part of a network of reactions for the thermal atomic layer deposition of Rh on itself. The slab was cut from the crystal at rev-vdW-DF2's lattice (a = 3.811 Å), and is 8.4 Å thick, with its lowest 50% of atoms held. It has (111) terraces three atoms wide, between (100) steps. In rev-vdW-DF2's tests of this slab with Cl, CO and an adatom, a finer k-mesh than the energies' moved an energy of adsorption by up to 0.02 eV (1.3%), a wider cell (where the site was the same) by 0.006 eV (0.4%), and more held layers by 0.03 eV (1.7%), where the percentages are of those energies' mean size. The clean slab has no moment in rev-vdW-DF2, but r²SCAN+rVV10 has a magnetic state that is 2 meV an atom lower, which isn't used.", "method": "Plane-wave PAW DFT in our DFT code. rev-vdW-DF2 made the structures and vibrations, from starts that learned potentials proposed, and r²SCAN+rVV10, optB88-vdW and RPBE are single points on those structures. optB88-vdW is close kin to rev-vdW-DF2, so their agreement shows little. RPBE has no dispersion, so it binds large fragments too weakly, to the slab and to each other. A star marks what is adsorbed. Energies are electronic, with no zero-point energy unless they say so. PET-MAD ran with D3 dispersion. The slab is Rh120, with its lowest 60 atoms held, in a cell of 1.78 nm² by 27.5 Å, with a dipole correction. Its k-mesh is 2×2 shifted for structures and 2×2 shifted for energies, which are extrapolated from a Gaussian smearing of 0.2 eV. Each energy had a search for lower electronic states. rev-vdW-DF2's also tested for a magnet, and the other methods have spin only where it found one. In a bond or a structure the slab's atoms are marked (s) and the layer's (l), and z is from the slab's highest atom under the layer alone. Atoms count as bonded within 1.22 times the sum of their covalent radii plus 0.1 Å, and hollows of different stacking aren't told apart. Wavenumbers are with the slab held still, so by the reduced mass the stretch of a bond to one of its atoms is too low, by up to about half where that atom is much the lighter. The layer is held still too, so the stretch of a heavy atom's bond to one of its light atoms can be several times too low. The layer's copies are spectators, and whatever the equation names is added to them. Every structure has that same count, which stay whole on the slab but are arranged anew, and its energy is taken against the layer alone, as its own search arranged it, which needn't be the lowest way. What is added can squeeze the spectators into the rest of a small cell, which can cost more than on a wide face at this coverage. Only a metal atom that is added, bare or in a complex, may bond to spectators, and not if one of its ligands is their like. Any other bond to one counts as another species, and so as another step. Whether such a layer would form, or last at a process's temperature, isn't tested here.", "the_layer_alone_in_rev-vdW-DF2": {"copies_by_their_bonds": {"C to 1 Rh (×2); O to 1 Rh (×2)": 3}}, "known_errors": ["Against 9 binding energies of H, O and small molecules on Ru, Rh and Ir, derived from measurements, the mean absolute error was 0.33 eV (29% of the mean size) in rev-vdW-DF2, 0.49 (43%) in r²SCAN+rVV10, 0.33 (29%) in optB88-vdW and 0.29 (25%) in RPBE. In rev-vdW-DF2, all of them were too strong. RPBE's error is mostly that of NH₃ and two alkanes, which it binds too weakly or not at all. In rev-vdW-DF2, 7 differences between them of over 0.2 eV (0.61 on average) were 25% off, and 100% had the right sign. So rev-vdW-DF2 missed our pass mark (0.2 eV and 25%, with differences under 50% off and 85% right in sign). Trends between faces are barely tested. No measured case had a halogen, a precursor or a large ligand, or was on Mo or a compound.", "That check is of clean faces. Among spectators only two values were checked, water's binding among O on Ru and CO's barrier to burning among O on Rh (with 0.44 of a layer, against the measured 0.5), and the mean absolute error was 0.18 eV (20% of the mean size) in rev-vdW-DF2, 0.33 (37%) in r²SCAN+rVV10, 0.18 (21%) in optB88-vdW and 0.27 (30%) in RPBE. These are too few for a pass.", "A lower arrangement may exist. A fragment that is no step's reactant has seldom had such a start.", "Of 161 random states and tops on covered faces, a search twice as long from another seed found one lower by over 0.1 eV for 29 (18%), by 1.12 eV at most, and only a higher one for 25. It found one for 1 of the 2 that had none.", "In 14 random cases with no spin in the narrower cells, VASP's r²SCAN+rVV10 gave the saddles' heights over their two ends within 0.008 eV of this program's on average (1.0% of their mean size), and 0.04 eV at worst."], "search": "The learned potential PET-MAD relaxed 66 starts, and then 32 changes to the lowest. Some were set aside, as it bonded to a spectator (6 starts). Another learned potential relaxed the lowest again. DFT relaxed 4 of the proposed structures.", "reaction": "2 H2O(g) + CH4(g) → HCOO* + 3.5 H2(g)", "its_energy_eV": {"covered": {"rev-vdW-DF2": 0.67, "r²SCAN+rVV10": 0.78, "optB88-vdW": 0.51, "RPBE": 1.47, "range": "0.96 eV, 112% of their mean size (0.27 eV without RPBE)", "signs": "agree"}, "clean": {"rev-vdW-DF2": 0.7, "r²SCAN+rVV10": 0.77, "optB88-vdW": 0.56, "RPBE": 1.43}}, "rise_from_the_clean_face_eV": {"rev-vdW-DF2": -0.03, "r²SCAN+rVV10": 0.01, "optB88-vdW": -0.06, "RPBE": 0.03, "range": "0.09 eV, of values near zero (0.07 eV without RPBE)", "signs": "too near zero to tell"}, "in_rev-vdW-DF2": {"bonded": "O to 1 Rh (×2)", "bonded_on_the_clean_face": "O to 1 Rh (×2)", "bonds_to_the_slab_Å": {"O1–Rh(s)": [2.05], "O4–Rh(s)": [2.05]}, "own_bonds_Å": {"O1–C2": 1.27, "C2–H3": 1.1, "C2–O4": 1.27}, "bader_charge_e": -0.48, "bader_charges_e": {"O1": -1.07, "C2": 1.58, "H3": 0.1, "O4": -1.08}, "work_function_eV": {"the_layer_alone": 5.8, "with_it": 5.7}, "wavenumbers_cm-1": "63 108 125 302 340 361 732 964 1298 1318 1471 2966", "to_the_nearest_spectators_Å": ["C2–F(l) 3.09", "O1–O(l) 3.20", "O1–F(l) 3.79"], "structure_Å": "O1 0.00 0.00 1.98; C2 -0.22 1.11 2.55; H3 -0.19 1.12 3.65; O4 -0.46 2.22 1.98; Rh(s) -0.04 -0.22 -0.06; Rh(s) -0.58 2.43 -0.06; F(l) 2.69 2.00 3.08; O(l) 0.28 -3.19 1.99; F(l) -3.31 -1.85 1.94"}, "notes": ["Some of the clean face's values are from a cell of another width."], "run_times": ["a search for a fragment's layers with the learned potential PET-MAD (218 atoms): 7,872 s on 16 vCPUs (AMD EPYC).", "anneals by molecular dynamics, and relaxations with a learned potential, and not DFT (162 atoms): 142 s on one shared H100.", "relaxations with a learned potential, and not DFT, 2 runs (162 to 166 atoms): 3 s each on one shared H100.", "rev-vdW-DF2 relaxation of a slab in our DFT code, 9 runs (162 to 166 atoms): 321 to 812 s each on 16 vCPUs (AMD EPYC, Intel Xeon).", "rev-vdW-DF2 single point on a slab in our DFT code, with a search for lower electronic states, 3 runs (162 to 166 atoms): 86 to 1,196 s each on 16 vCPUs (AMD EPYC, Intel Xeon).", "a search for a fragment's poses with the learned potential PET-MAD (124 atoms): 617 s on 16 vCPUs (Intel Xeon).", "a search for a fragment's poses among spectators with the learned potential PET-MAD (166 atoms): 1,227 s on 16 vCPUs (Intel Xeon).", "r²SCAN+rVV10 single point on a slab in our DFT code, with a search for lower electronic states, 2 runs (162 to 166 atoms): 538 to 757 s each on 16 vCPUs (AMD EPYC, Intel Xeon).", "optB88-vdW single point on a slab in our DFT code, with a search for lower electronic states, 2 runs (162 to 166 atoms): 151 to 195 s each on 16 vCPUs (AMD EPYC, Intel Xeon).", "RPBE single point on a slab in our DFT code, with a search for lower electronic states, 2 runs (162 to 166 atoms): 92 to 197 s each on 16 vCPUs (AMD EPYC, Intel Xeon).", "rev-vdW-DF2 force constants of an adsorbate by finite differences in our DFT code (166 atoms): 1,476 s on 16 vCPUs (AMD EPYC)."]}